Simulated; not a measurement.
{"material": "W(110) on LiTaO₃(11−20) (lithium niobate structure)", "family": "metal films on oxides and halides", "design": {"metal": "W(110)", "substrate": "LiTaO3(11-20)"}, "interface": "W(110) on LiTaO₃(11−20) (lithium niobate structure)", "metal_structure": "bcc", "model": "A clean film on a clean face, at 0 K. It is strained to a common cell with at least six of its atoms to a layer, and never to a smaller one or a multiple of that, even where the two lattices match, so it usually meets the face at many different sites. The work of adhesion is the work to part them, or twice the metal's surface energy if that is less. The contact angle follows from it by the Young–Dupré equation.", "method": "r²SCAN+rVV10 with PAW, in the DFT code. The learned potential PET-MAD searched for the face's reconstruction and the film's placing, and DFT relaxed the lowest that it found, with the ceramic's lower half held and the film's outer layers rigid. There is no dipole correction. The search had left different reconstructions on the slab's top and its underside, and the film was laid on each. The first is the top's, and the second is the underside's, copied to the top. The work is counted from the more stable interface, which is the first, to the lower of the two bare slabs and of the two free films. The structures, the distances and the work before the sides relax are that interface's. The ceramic's surface energy is that of a slab with the lower of those two reconstructions on both sides, by r²SCAN+rVV10, with its own PAW datasets and a smooth cutoff centred on 540 eV. Each material's crystal, the ceramic's surface energy and the metal's were calculated once beforehand, and aren't among this design's timed runs. The crystals are from the DFT code, and a surface energy whose method isn't given above is from the DFT code.", "check_against_measurements": {"summary": "The work of adhesion was compared with published wetting, mostly read at second hand (Harding 1970, Ogino 1973, Li 1992, Gladkikh 2015, and others). Nearly all is of liquid drops, whose works were divided by 0.78, the median ratio of the liquids' measured tensions to the calculated surface energies. On 46 pairs, changes were 0.73 J/m² off, against 0.84 for predicting none, but changes of substrate alone were no better than predicting none, and Fe, Co and Ni on silica came out about 1 J/m² too low. So the least change is supported only for a change of metal. A single contact angle, fitted to all pairs, does better, at 0.60. Pairs that reacted in the laboratory were left out, though some are allowed here, such as Ti on MgO. The angle was not scored, and the height and the barrier are unchecked. Three pairs that were found later, on Y₂O₃ and BaTiO₃, were missed by 0.4 to 0.6 J/m², and leave those figures nearly as they are. Only 16 of the listed crystals were compared, so the rest are unchecked, as are films of Sb, Bi and compounds.", "properties": {"work of adhesion": {"bar": "missed, with an error in a change of 0.73 J/m² where at most 0.45 was allowed, and 73% of signs right where 80% were needed", "least_change_taken_as_resolved": "0.8 J/m²"}}, "failed": {"a work of adhesion's change between two substrates": "an error in a change of 0.68 J/m², against a bar of 0.45 and 0.60 for predicting no change"}}, "warnings": ["There is no Hubbard U, and no spin unless the metal is a magnet, so electrons that pass to the oxide's cations are poorly described."], "caution": "Some of these results are doubtful; see the notes after them.", "work_of_adhesion_J_per_m2": 1.93, "work_to_part_J_per_m2": 1.93, "work_to_part_before_sides_relax_J_per_m2": 4.42, "work_to_part_by_PET_MAD_J_per_m2": null, "given_back_as_sides_relax_J_per_m2": null, "contact_angle_degrees": 120, "metal_surface_energy_J_per_m2": 3.91, "ceramic_surface_energy_mean_of_both_faces_J_per_m2": 1.48, "first_layer_above_highest_ceramic_atom_angstrom": 1.43, "first_layer_to_nearest_ceramic_atom": {"W–O": {"least_angstrom": 2.09, "mean_angstrom": 2.19, "film_atoms": 6, "film_atoms_near_the_least": 6, "near_means_within_angstrom": 0.35}, "W–Li": {"least_angstrom": 2.73, "mean_angstrom": 3.35, "film_atoms": 6, "film_atoms_near_the_least": 2, "near_means_within_angstrom": 0.35}, "W–Ta": {"least_angstrom": 2.73, "mean_angstrom": 3.12, "film_atoms": 6, "film_atoms_near_the_least": 3, "near_means_within_angstrom": 0.35}}, "in_the_top_angstrom_of_a_cell_of_the_bare_face": "3 O, 2 Li and 1 Ta, for the reconstruction under the film", "area_angstrom2": 40.6, "film_principal_strains": [0.0262, -0.0657], "angle_as_laid_between_film_shortest_in_plane_bond_and_face_shortest_repeat_degrees": 0.0, "k_mesh": [5, 4, 1], "electron_barrier_with_HSE06_edges_eV": 1.26, "ceramic_HSE06_gap_on_its_mesh_eV": 5.5, "barrier_range_over_the_middle_atoms_eV": 0.93, "barrier_definition": "The bulk's HSE06 conduction edge, lined up on the electrostatic potential at the slab's middle atoms, less the slab's r²SCAN+rVV10 Fermi level. The range is the span of those atoms' line-ups. That span is between single sites of a thin, relaxed slab, and isn't the mean's error. In 173 test designs the innermost atoms alone moved the mean by at most about 0.25 eV.", "crystals": ["LiTaO₃ is indexed in R3c, with a = 5.116 Å, c = 13.763 Å, as DFT relaxed it. It started from the Crystallography Open Database's entry 2101846, which PET-MAD relaxed first."], "structure_relaxed_by_PET_MAD": {"cell_angstrom": [[0.481, 5.435, 0.0], [-7.479, 0.0, 0.0], [0.0, 0.0, 29.944]], "elements": ["O", "O", "O", "Li", "Li", "Ta", "Ta", "O", "O", "O", "O", "O", "O", "Li", "Li", "Ta", "Ta", "O", "O", "O", "O", "O", "O", "Li", "Li", "Ta", "Ta", "O", "O", "O", "O", "O", "O", "Li", "Li", "Ta", "Ta", "O", "O", "O", "W", "W", "W", "W", "W", "W", "W", "W", "W", "W", "W", "W", "W", "W", "W", "W", "W", "W", "W", "W", "W", "W", "W", "W"], "positions_angstrom": [[-5.466, 0.146, 5.868], [-0.092, 4.885, 6.548], [-7.205, 2.365, 6.185], [-6.221, 3.917, 5.5], [-3.553, 5.169, 7.16], [-0.966, 3.341, 7.436], [-6.665, 0.72, 7.097], [-2.742, 3.482, 7.128], [-5.316, 4.712, 8.332], [-0.912, 1.531, 8.319], [-0.644, 4.174, 9.078], [-5.748, 1.802, 8.541], [-3.409, 0.478, 9.152], [-4.297, 3.025, 8.436], [-7.16, 2.681, 9.97], [-5.335, 0.293, 9.916], [-1.669, 0.529, 9.919], [-7.137, 0.518, 10.551], [-1.796, 2.178, 10.812], [-4.43, 4.133, 10.874], [-4.712, 1.443, 11.458], [-1.566, 4.948, 11.572], [-6.913, 3.205, 11.854], [-6.928, 5.542, 12.45], [-3.305, 5.426, 12.463], [-1.366, 3.147, 12.422], [-5.073, 3.084, 12.412], [-3.154, 3.271, 13.07], [-5.33, 4.823, 13.468], [-1.005, 1.555, 13.526], [-0.682, 4.178, 14.098], [-5.4, 2.135, 14.109], [-3.42, 0.423, 14.367], [-3.568, 2.821, 14.841], [-7.099, 2.765, 14.933], [-5.303, 0.42, 15.103], [-1.627, 0.327, 14.989], [-7.171, 0.845, 15.602], [-2.247, 2.119, 16.204], [-4.644, 4.006, 16.099], [-8.895, 3.391, 17.664], [-8.818, 6.056, 17.727], [-11.27, 5.098, 17.679], [-13.857, 4.085, 17.664], [-11.573, 2.317, 17.498], [-13.63, 6.89, 17.62], [-7.8, 2.408, 19.92], [-7.532, 5.132, 19.942], [-10.111, 4.222, 19.943], [-12.7, 3.298, 19.896], [-9.908, 6.959, 19.959], [-12.456, 6.032, 19.906], [-8.957, 3.318, 22.209], [-8.716, 6.035, 22.209], [-11.29, 5.129, 22.209], [-13.863, 4.224, 22.209], [-11.53, 2.412, 22.209], [-13.622, 6.941, 22.209], [-7.791, 2.412, 24.444], [-7.55, 5.129, 24.444], [-10.123, 4.224, 24.444], [-12.697, 3.318, 24.444], [-9.883, 6.941, 24.444], [-12.456, 6.035, 24.444]]}, "structure_relaxed_by_DFT": {"cell_angstrom": [[0.481, 5.435, 0.0], [-7.479, 0.0, 0.0], [0.0, 0.0, 29.944]], "elements": ["O", "O", "O", "Li", "Li", "Ta", "Ta", "O", "O", "O", "O", "O", "O", "Li", "Li", "Ta", "Ta", "O", "O", "O", "O", "O", "O", "Li", "Li", "Ta", "Ta", "O", "O", "O", "O", "O", "O", "Li", "Li", "Ta", "Ta", "O", "O", "O", "W", "W", "W", "W", "W", "W", "W", "W", "W", "W", "W", "W", "W", "W", "W", "W", "W", "W", "W", "W", "W", "W", "W", "W"], "positions_angstrom": [[-5.466, 0.146, 5.868], [-0.092, 4.885, 6.548], [-7.205, 2.365, 6.185], [-6.221, 3.917, 5.5], [-3.553, 5.169, 7.16], [-0.966, 3.341, 7.436], [-6.665, 0.72, 7.097], [-2.742, 3.482, 7.128], [-5.316, 4.712, 8.332], [-0.912, 1.531, 8.319], [-0.644, 4.174, 9.078], [-5.748, 1.802, 8.541], [-3.409, 0.478, 9.152], [-4.297, 3.025, 8.436], [-7.16, 2.681, 9.97], [-5.335, 0.293, 9.916], [-1.669, 0.529, 9.919], [-7.137, 0.518, 10.551], [-1.796, 2.178, 10.812], [-4.431, 4.135, 10.852], [-4.716, 1.456, 11.418], [-1.579, 4.965, 11.558], [-6.927, 3.224, 11.828], [-6.88, 5.571, 12.472], [-3.358, 5.444, 12.472], [-1.376, 3.166, 12.412], [-5.095, 3.093, 12.43], [-3.158, 3.282, 13.054], [-5.324, 4.803, 13.45], [-1.002, 1.572, 13.49], [-0.686, 4.179, 14.086], [-5.399, 2.098, 14.054], [-3.413, 0.461, 14.323], [-3.593, 2.72, 14.778], [-7.086, 2.728, 14.842], [-5.271, 0.375, 15.158], [-1.614, 0.348, 14.951], [-7.15, 0.876, 15.511], [-2.269, 2.096, 16.165], [-4.633, 3.934, 16.062], [-8.87, 3.315, 17.624], [-8.809, 5.992, 17.67], [-11.252, 5.044, 17.645], [-13.83, 4.051, 17.649], [-11.559, 2.259, 17.428], [-13.638, 6.793, 17.567], [-7.778, 2.346, 19.848], [-7.524, 5.065, 19.87], [-10.098, 4.153, 19.854], [-12.686, 3.229, 19.824], [-9.886, 6.889, 19.873], [-12.438, 5.97, 19.842], [-8.938, 3.257, 22.131], [-8.697, 5.974, 22.131], [-11.27, 5.068, 22.131], [-13.844, 4.163, 22.131], [-11.511, 2.351, 22.131], [-13.603, 6.88, 22.131], [-7.771, 2.351, 24.366], [-7.531, 5.068, 24.366], [-10.104, 4.163, 24.366], [-12.677, 3.257, 24.366], [-9.863, 6.88, 24.366], [-12.437, 5.974, 24.366]]}, "notes_on_the_results": {"warnings": ["The ceramic's top, from which the height is taken, is at its highest O, and 0.21 Å above the bare face's. Of the atoms in its outer 1 Å, 2 of 3 O have risen by 0.11 to 0.34 Å, 1 of 1 Ta has risen by 0.13 Å, 1 of 3 O has sunk by 0.19 Å and 2 of 2 Li have sunk by 0.40 to 0.50 Å.", "The film lies on a reconstruction that, when bare, is 0.21 J/m² above the other. The work to part assumes that the face has time to rebuild as it's bared, and would be 2.14 J/m² if it hadn't. A film that is laid cold may stay on the lower reconstruction, where it takes 1.76 J/m² to part.", "The face's reconstructions come from short searches, so the film or the bare face may prefer yet another."], "why_null": "work_to_part_by_PET_MAD_J_per_m2 and given_back_as_sides_relax_J_per_m2 weren't calculated for the slabs that give the work to part."}, "run_times": ["search of a film's placings with PET-MAD (64 atoms): 67 s on 16 vCPUs (AMD EPYC).", "r²SCAN+rVV10 relaxation of a slab, 5 runs (24 to 64 atoms): 65 to 524 s each on 16 vCPUs (AMD EPYC, Intel Xeon).", "r²SCAN+rVV10 single point of a bare slab, 2 runs (40 atoms): 20 to 39 s each on 16 vCPUs (AMD EPYC, Intel Xeon).", "r²SCAN+rVV10 single point of a bare film in the DFT code, 2 runs (24 atoms): 25 to 35 s each on 16 vCPUs (AMD EPYC, Intel Xeon).", "r²SCAN+rVV10 single point of a joined cell, 2 runs (64 atoms): 53 s each on 16 vCPUs (AMD EPYC).", "r²SCAN+rVV10 single point of a crystal (10 atoms): 14 s on 16 vCPUs (Intel Xeon).", "HSE06 single point of a crystal (10 atoms): 11 s on 16 vCPUs (AMD EPYC).", "search of a film's placings with PET-MAD (64 atoms): 98 s on 16 vCPUs (Intel Xeon).", "r²SCAN+rVV10 relaxation of a joined cell (64 atoms): 177 s on 16 vCPUs (Intel Xeon).", "r²SCAN+rVV10 relaxation of a bare slab, 2 runs (40 atoms): 106 to 597 s each on 16 vCPUs (Intel Xeon).", "r²SCAN+rVV10 relaxation of a bare film in the DFT code, 2 runs (24 atoms): 49 to 350 s each on 16 vCPUs (AMD EPYC, Intel Xeon)."]}